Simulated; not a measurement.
{"formula": "ScTi2NiCu2Al3", "space_group": "Amm2", "property": "orbital make-up of the electronic states", "method": {"name": "r²SCAN, with Löwdin's projections of the states", "program": "our DFT code", "known_error": "In our tests on 61 crystals, our DFT code and VASP agreed within 0.05 eV on a centre and 1 point on a share nine times in ten, but another choice of orbitals often changes a share by 10 to 60% of itself, and typically moves a centre by 0.1 eV, or by 0.3 for an early metal's d and 0.7 for a metal's p."}, "notes": ["Our DFT code projects the states on free atoms' orbitals, made orthogonal by Löwdin's method, and our own script averages over energy, so counts and shares are approximate.", "A shell's centre is the mean energy of the middle 80% of its filled states, over all its element's atoms, and its marks are the means around their 10% and 90% points. Its count includes its share of the bonds, so a formally empty shell has one too.", "Energies are from the Fermi level, and states are counted down to −12 eV, or −17 for Sc 3d, Ti 3d and Al 3p. A shell may have gaps between its marks, so its centre is a mean and needn't be a level. Weight in a distant band can pull a mark far out, and the centre too.", "Densities of states are of both spins, and are converged to about 5%, except beside narrow peaks and in dips. Those at the Fermi level are averaged over about 0.1 eV, so beside a steep edge they take in its tail.", "The rest of the states lies in shells that aren't named, such as most elements' outer s, or in no orbital, as between the atoms. Most metals' empty p shells aren't projected on, so their neighbours' counts and shares take in part of that weight.", "The d shell of Sc is wide enough to take in part of the neighbours' states, so its weight in the filled states and at the Fermi level can be too high."], "values": {"filled_shells": {"Sc 3d": {"electrons_per_atom": 1.9, "centre_eV": -1.85, "lower_mark_eV": -4.8, "upper_mark_eV": -0.2}, "Ti 3d": {"electrons_per_atom": 2.9, "centre_eV": -1.46, "lower_mark_eV": -4.2, "upper_mark_eV": -0.2}, "Ni 3d": {"electrons_per_atom": 8.9, "centre_eV": -2.43, "lower_mark_eV": -3.4, "upper_mark_eV": -1.3}, "Cu 3d": {"electrons_per_atom": 9.6, "centre_eV": -3.62, "lower_mark_eV": -4.2, "upper_mark_eV": -2.8}, "Al 3p": {"electrons_per_atom": 2.6, "centre_eV": -3.04, "lower_mark_eV": -6.5, "upper_mark_eV": -0.5}}, "states_at_the_fermi_level_per_eV_per_atom": 0.59, "mean_states_per_eV_per_atom_in_ranges_from_the_fermi_level": {"−1.5 to 0 eV": 0.73, "−0.3 to 0 eV": 0.81, "0 to 0.3 eV": 0.54, "0 to 1.5 eV": 0.7}, "shares_at_the_fermi_level_percent": {"Ti 3d": 47, "Al 3p": 18, "Sc 3d": 15, "Ni 3d": 5, "Cu 3d": 5, "the rest": 9}, "states_at_the_fermi_level_per_eV_per_atom_of_its_element": {"Sc 3d": 0.78, "Ti 3d": 1.25, "Ni 3d": 0.28, "Cu 3d": 0.14, "Al 3p": 0.33}}, "structure": {"cell": {"a": 3.857, "b": 11.022, "c": 6.359}, "sites": [["Sc", "2a", 0, 0, 0], ["Ti", "4d", 0, 0.2049, 0.3832], ["Ni", "2a", 0, 0, 0.577], ["Cu", "4e", 0.5, 0.1698, 0.0887], ["Al", "2b", 0.5, 0, 0.3436], ["Al", "4e", 0.5, 0.1241, 0.7069]], "relaxed_in": "r²SCAN", "starting_structure": "a calculated one from the Open Quantum Materials Database"}, "ground_state": {"method": "r²SCAN", "program": "our DFT code", "energy_above_hull_meV_per_atom": 40, "magnetic_order": "none"}, "notes_on_the_results": {"notes": ["Within 1.5 eV of the Fermi level the density of states, per eV and atom and averaged over about 0.1 eV, is highest (1.17) at +1.05 eV. Within 1.5 eV of the Fermi level it is lowest (0.31) at +0.40 eV."]}, "run_times": {"this_property": ["Our DFT code, r²SCAN single point with density of states (9 atoms, 441 k-points, 2,448-point k-mesh for the density of states): 39 s on 16 vCPUs (AMD EPYC)."]}}